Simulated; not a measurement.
{"conductor": "W (bcc)", "space_group": "Im-3m (229)", "shape": "a free-standing (110) film", "atoms_in_the_bare_cut's_repeat": "W3", "cover_on_the_upper_face": "H", "nominal_thickness_nm_at_r²SCAN's_lattice": 0.67, "series": ["The (110) films of W (bcc), with H on the upper face", "Covers on the 0.67 nm (110) film of W (bcc)"], "about": "The ballistic conductance counts the channels that are open along the current, with the atoms at rest. It's the most that this perfect periodic structure could pass, with ideal contacts, and isn't a resistivity: a real line conducts far less once it's longer than a mean free path, and roughness can scatter its surface's states most.", "method": "Plane-wave PAW DFT in VASP, in r²SCAN, PBEsol, RPBE and PBEsol+SOC, at 450 eV, with the datasets H and W_sv, about 13 Å of vacuum and no dipole correction. The structure is r²SCAN's, and in PBEsol and RPBE it's scaled evenly to that method's own bulk volume, without being relaxed again. PBEsol+SOC adds spin–orbit coupling to PBEsol's converged potential, without further self-consistency. The self-consistent run, which gives the work function, has a Gaussian smearing of 0.06 eV, and k-points that span 60 Å or more. In its fixed potential we took the bands and their slopes at 1269 k-points in r²SCAN, on a mesh that is 3 times as fine near the Fermi level. Our own script then continued each level linearly across its cell of that mesh, found the chemical potential at 300 K, and averaged the number of open channels over the electrons' energies. The bulk's values are calculated likewise, along the same direction. The nominal thickness is that of a layer that holds the conductor's atoms at the bulk's mean volume for an atom. The adsorption energy is over the bare film and half of a molecule of H2, at 0 K and with no zero-point energy, so a negative one binds. 1 fΩ m² is 10⁻¹⁵ Ω m², and one quantum is 77.5 µS.", "structure_found_by": "It's a flat cut through the crystal. It keeps r²SCAN's bulk lattice along its plane, in the shortest repeat. PBEsol relaxed all its atoms, both as cut and from a shaken start with no symmetry. The shaken one ended no lower, to within 4 meV, so r²SCAN then relaxed the other. Longer repeats and other packings weren't searched, so it needn't be the lowest form, and a real film might reconstruct or break up. One H atom in each 2 of those repeats was then set on the upper face at 6 places in turn, and the whole film was shaken and relaxed in PBEsol. Those ended up to 0.00 eV apart, and r²SCAN relaxed the lowest, in any symmetry that it nearly had and that cost it no energy. Other coverages, other orders and starts beneath the face weren't tried. The cover has one atom in every 2 repeats of the bare film, or 7.0 per nm². It's perfectly ordered, so it changes the bands but scatters nothing. Its atoms lie 3.2 Å apart, in rows that are 4.5 Å apart and run at 55° to [1-1-1] and 0° to [001]. r²SCAN's relaxation has 0.1 eV of smearing, and k-points that span 40 Å or more. With those it also tried a start with parallel moments and one with mixed signs. No moment of 0.1 μB stayed that lowers the cell by 3 meV, so the final runs start with no spin.", "tests": "Our sums gave free electrons' exact conductance within 1% in one, two and three dimensions, but they can miscount at a node or a small gap, usually upwards, unless the mesh there is very fine. Several metals' bulk conductances are within about 1% of those that a second code, our DFT code, gave by another method, and CoSi's and CuAl2's within 3%. A finer mesh moved most tested bulks' by at most about 1%. In seven films, of Cu, Ru, Mo, NiAl, MoP, CoSi and NbAs, a cutoff of 600 eV, 5 Å more vacuum, denser k-points or a finer mesh for the bands moved r²SCAN's conductance by at most 1.1%, its excess energy by 0.4% and its work function by 0.03 eV (0.7%). ", "lab_check": "The conductance hasn't been checked against measurements. The work functions missed our check, on 24 clean faces of ten elements, in films of 1.5 nm or more, against Derry, Kern and Worth's recommended values (as arXiv:1902.07811 quotes them). On average r²SCAN's were 0.28 eV (5.9%) off, PBEsol's 0.20 eV (4.2%) and RPBE's 0.41 eV (8.7%), mostly too low, where our mark was 5%. Their changes between faces were 38 to 43% off, against a mark of 35%, though about 89% had the right sign.", "results": {"r²SCAN": {"ballistic_conductance_along": {"[1-1-1]": {"in_quanta_of_2e2_over_h_per_nm_of_width": 9.86, "per_area_of_the_cross_section_per_fOhm_m2": 1.14, "the_bulk's_per_fOhm_m2": 0.834, "over_the_bulk's": 1.36, "over_the_bare_film's": 0.847, "quanta_with_the_chemical_potential_shifted_by_eV": {"-0.2": 9.94, "-0.1": 9.29, "+0.1": 10.2, "+0.2": 10.6}, "conductivity_over_the_bulk's_if_all_states_had_one_lifetime": 0.917}, "[001]": {"in_quanta_of_2e2_over_h_per_nm_of_width": 9.46, "per_area_of_the_cross_section_per_fOhm_m2": 1.09, "the_bulk's_per_fOhm_m2": 0.875, "over_the_bulk's": 1.24, "over_the_bare_film's": 0.859, "quanta_with_the_chemical_potential_shifted_by_eV": {"-0.2": 10.1, "-0.1": 8.99, "+0.1": 9.58, "+0.2": 10.1}, "conductivity_over_the_bulk's_if_all_states_had_one_lifetime": 0.879}}, "density_of_states_at_the_chemical_potential_per_eV_and_atom_of_the_conductor": 0.733, "the_bulk's_density_of_states": 0.37, "mean_of_the_two_faces'_work_functions_eV": 4.78, "adsorption_energy_eV_per_atom": -0.86}, "PBEsol": {"lengths_scaled_by": 0.9949, "ballistic_conductance_along": {"[1-1-1]": {"in_quanta_of_2e2_over_h_per_nm_of_width": 10.4, "per_area_of_the_cross_section_per_fOhm_m2": 1.2, "the_bulk's_per_fOhm_m2": 0.953, "over_the_bulk's": 1.26, "over_the_bare_film's": 0.807, "quanta_with_the_chemical_potential_shifted_by_eV": {"-0.2": 11.2, "-0.1": 10.4, "+0.1": 10.8, "+0.2": 11.0}, "conductivity_over_the_bulk's_if_all_states_had_one_lifetime": 0.867}, "[001]": {"in_quanta_of_2e2_over_h_per_nm_of_width": 9.78, "per_area_of_the_cross_section_per_fOhm_m2": 1.13, "the_bulk's_per_fOhm_m2": 0.989, "over_the_bulk's": 1.14, "over_the_bare_film's": 0.798, "quanta_with_the_chemical_potential_shifted_by_eV": {"-0.2": 11.4, "-0.1": 10.2, "+0.1": 9.75, "+0.2": 10.3}, "conductivity_over_the_bulk's_if_all_states_had_one_lifetime": 0.809}}, "density_of_states_at_the_chemical_potential_per_eV_and_atom_of_the_conductor": 0.776, "the_bulk's_density_of_states": 0.442, "mean_of_the_two_faces'_work_functions_eV": 4.84, "adsorption_energy_eV_per_atom": -0.95}, "RPBE": {"lengths_scaled_by": 1.008, "ballistic_conductance_along": {"[1-1-1]": {"in_quanta_of_2e2_over_h_per_nm_of_width": 10.1, "per_area_of_the_cross_section_per_fOhm_m2": 1.15, "the_bulk's_per_fOhm_m2": 0.862, "over_the_bulk's": 1.33, "over_the_bare_film's": 0.833, "quanta_with_the_chemical_potential_shifted_by_eV": {"-0.2": 10.5, "-0.1": 9.68, "+0.1": 10.4, "+0.2": 10.7}, "conductivity_over_the_bulk's_if_all_states_had_one_lifetime": 0.9}, "[001]": {"in_quanta_of_2e2_over_h_per_nm_of_width": 9.41, "per_area_of_the_cross_section_per_fOhm_m2": 1.07, "the_bulk's_per_fOhm_m2": 0.901, "over_the_bulk's": 1.19, "over_the_bare_film's": 0.823, "quanta_with_the_chemical_potential_shifted_by_eV": {"-0.2": 10.8, "-0.1": 9.34, "+0.1": 9.51, "+0.2": 10.1}, "conductivity_over_the_bulk's_if_all_states_had_one_lifetime": 0.84}}, "density_of_states_at_the_chemical_potential_per_eV_and_atom_of_the_conductor": 0.804, "the_bulk's_density_of_states": 0.428, "mean_of_the_two_faces'_work_functions_eV": 4.61, "adsorption_energy_eV_per_atom": -0.67}, "PBEsol+SOC": {"lengths_scaled_by": 0.9949, "ballistic_conductance_along": {"[1-1-1]": {"in_quanta_of_2e2_over_h_per_nm_of_width": 9.25, "per_area_of_the_cross_section_per_fOhm_m2": 1.07, "the_bulk's_per_fOhm_m2": 0.869, "over_the_bulk's": 1.23, "over_the_bare_film's": 0.785, "quanta_with_the_chemical_potential_shifted_by_eV": {"-0.2": 10.0, "-0.1": 10.0, "+0.1": 9.52, "+0.2": 9.7}, "conductivity_over_the_bulk's_if_all_states_had_one_lifetime": 0.862}, "[001]": {"in_quanta_of_2e2_over_h_per_nm_of_width": 8.25, "per_area_of_the_cross_section_per_fOhm_m2": 0.955, "the_bulk's_per_fOhm_m2": 0.89, "over_the_bulk's": 1.07, "over_the_bare_film's": 0.73, "quanta_with_the_chemical_potential_shifted_by_eV": {"-0.2": 9.85, "-0.1": 9.63, "+0.1": 8.34, "+0.2": 8.55}, "conductivity_over_the_bulk's_if_all_states_had_one_lifetime": 0.775}}, "density_of_states_at_the_chemical_potential_per_eV_and_atom_of_the_conductor": 0.696, "the_bulk's_density_of_states": 0.411}}, "agreement_on_the_conductance_per_area": {"[1-1-1]": {"range_across_methods_as_percent_of_their_mean": 12, "it_is": "above the bulk's in every method"}, "[001]": {"range_across_methods_as_percent_of_their_mean": 17, "it_is": "above the bulk's in every method"}}, "inside_the_film": {"about": "In r²SCAN. The shares of the conductance along [1-1-1] weigh each state by its projections on the atoms' spheres, which favour d orbitals.", "layers": 3, "spacings_of_the_top_layers_in_the_bulk_and_here_A": [[2.244, 2.196], [2.244, 2.173]], "the_cover": {"atoms_per_nm2": 7.0, "height_over_the_conductor's_highest_atom_A": 1.04, "bonds_within_1.25_times_its_shortest_A": {"W": [1.92, 2.02, 2.02]}, "percent_of_the_conductance": 0.3}, "percent_of_the_conductance_by_layer_from_the_top": [["W2", 37.1], ["W2", 19.3], ["W2", 43.3]]}, "structure_in_r²SCAN": {"repeat_A": [[1.8318, 2.5906, 0.0], [-3.6636, 2.5906, 0.0]], "currents'_directions": {"[1-1-1]": [1.0, 0.0, 0.0], "[001]": [0.577, 0.816, 0.0]}, "atoms_A": [["W", 0.03, -0.01, 7.446], ["W", 0.951, 1.281, 9.621], ["W", 0.068, -0.037, 11.839], ["W", -0.881, 2.577, 7.455], ["W", 0.033, 3.874, 9.626], ["W", -0.885, 2.58, 11.801], ["H", 0.414, 1.662, 12.882]]}, "run_times": ["r²SCAN relaxation of a bulk crystal, in VASP, 2 runs (1 atoms): 13 to 32 s each on 16 vCPUs (AMD EPYC, Intel Xeon).", "r²SCAN bands of a bulk crystal, in VASP (1 atoms): 272 s on 16 vCPUs (AMD EPYC).", "PBEsol relaxation of a bulk crystal, in VASP, 2 runs (1 atoms): 5 to 12 s each on 16 vCPUs (AMD EPYC).", "PBEsol bands of a bulk crystal, in VASP (1 atoms): 67 s on 16 vCPUs (Intel Xeon).", "RPBE relaxation of a bulk crystal, in VASP, 2 runs (1 atoms): 11 to 16 s each on 16 vCPUs (AMD EPYC, Intel Xeon).", "RPBE bands of a bulk crystal, in VASP (1 atoms): 48 s on 16 vCPUs (Intel Xeon).", "PBEsol bands with spin–orbit coupling of a bulk crystal, in VASP (1 atoms): 193 s on 16 vCPUs (Intel Xeon).", "PBEsol relaxation of a film, in VASP, 9 runs (3 to 7 atoms): 50 to 962 s each on 16 vCPUs (AMD EPYC, Intel Xeon).", "r²SCAN relaxation of a film, in VASP, 2 runs (3 to 7 atoms): 88 to 434 s each on 16 vCPUs (AMD EPYC).", "r²SCAN single point of a film, in VASP, 5 runs (3 to 7 atoms): 110 to 858 s each on 16 vCPUs (AMD EPYC, Intel Xeon).", "r²SCAN bands of a film, in VASP, 2 runs (3 to 7 atoms): 2,024 to 3,954 s each on 16 vCPUs (AMD EPYC, Intel Xeon).", "r²SCAN single point of a bulk crystal, in VASP (1 atoms): 51 s on 16 vCPUs (Intel Xeon).", "PBEsol bands of a film, in VASP, 2 runs (3 to 7 atoms): 1,108 to 2,403 s each on 16 vCPUs (AMD EPYC).", "PBEsol single point of a bulk crystal, in VASP (1 atoms): 38 s on 16 vCPUs (Intel Xeon).", "RPBE bands of a film, in VASP, 2 runs (3 to 7 atoms): 863 to 1,546 s each on 16 vCPUs (AMD EPYC, Intel Xeon).", "RPBE single point of a bulk crystal, in VASP (1 atoms): 40 s on 16 vCPUs (Intel Xeon).", "PBEsol bands with spin–orbit coupling of a film, in VASP, 2 runs (3 to 7 atoms): 4,916 to 13,175 s each on 16 vCPUs (AMD EPYC).", "r²SCAN relaxation of a molecule, in VASP, 2 runs (2 atoms): 26 to 31 s each on 16 vCPUs (AMD EPYC).", "r²SCAN single point of a molecule, in VASP (2 atoms): 12 s on 16 vCPUs (AMD EPYC).", "PBEsol single point of a film, in VASP (3 atoms): 49 s on 16 vCPUs (Intel Xeon).", "PBEsol relaxation of a molecule, in VASP, 2 runs (2 atoms): 6 to 11 s each on 16 vCPUs (AMD EPYC, Intel Xeon).", "PBEsol single point of a molecule, in VASP (2 atoms): 7 s on 16 vCPUs (AMD EPYC).", "RPBE single point of a film, in VASP (3 atoms): 47 s on 16 vCPUs (AMD EPYC).", "RPBE relaxation of a molecule, in VASP, 2 runs (2 atoms): 6 to 25 s each on 16 vCPUs (AMD EPYC).", "RPBE single point of a molecule, in VASP (2 atoms): 8 s on 16 vCPUs (AMD EPYC)."]}